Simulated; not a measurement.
{"formula": "NiCu2Sn4", "space_group": "C2/m", "property": "plasma frequency and Fermi velocity", "method": {"name": "r²SCAN", "program": "The DFT code and BoltzTraP2 26.3.1", "known_error": "In our tests on 28 metals, its plasma frequencies missed the measured ones by 13% in the median and were mostly too high, most of all in the magnets Fe and FeSn, at 1.7 and 2.6 times the measured."}, "notes": ["BoltzTraP2 interpolated the bands from 1326 irreducible k-points. The sums over the Fermi surface are at 300 K, without spin–orbit coupling. The plasma frequency is Drude's, unscreened. All electrons are taken to have one mean free path λ, which isn't calculated. Correlations that make electrons heavier are left out.", "The remaining notes are on the crystal's structure and ground state.", "r²SCAN puts grey tin, the reference for Sn, about 0.1 eV per atom too far below white tin, the metal (against the real difference in Mehl et al., arXiv:2010.07168). So a metal's formation energy can be about 0.1 eV too high for each Sn atom, as our fit to measured intermetallics also finds, with a wide scatter. That changes its energy above the hull only where elemental Sn is a competing phase."], "structure": {"cell": {"a": 12.363, "b": 4.137, "c": 5.373, "beta": 105.42}, "sites": [["Ni", "2a", 0, 0, 0], ["Cu", "4i", 0.2154, 0, 0.3483], ["Sn", "4i", 0.1711, 0, 0.8229], ["Sn", "4i", 0.4384, 0, 0.6994]], "relaxed_in": "r²SCAN", "starting_structure": "a calculated one from the Alexandria database"}, "values": {"plasma_frequency_eV": 6.08, "rms_fermi_velocity_1e5_m_per_s": 8.99, "resistivity_times_mean_free_path_1e-16_ohm_m2": 12.5, "lowest_plasma_frequency_eV": 5.62, "highest_plasma_frequency_eV": 6.45, "resistivity_times_mean_free_path_along_best_axis_1e-16_ohm_m2": 11.6, "resistivity_times_mean_free_path_along_worst_axis_1e-16_ohm_m2": 14.1}, "ground_state": {"method": "r²SCAN", "program": "dft", "energy_above_hull_meV_per_atom": 52, "magnetic_order": "none"}, "notes_on_the_results": {"notes": ["The plasma frequency is 6.45 eV along b, 6.14 normal to the ab plane and 5.62 along a, with a root mean square of 6.08. On their own k-mesh, these sums have 0.33 states per eV and atom at the Fermi level.", "The resistivity times λ is 11.6 × 10⁻¹⁶ Ω m² along b, 12.2 at 6° from c and 14.1 at 6° from the normal to the bc plane, with a harmonic mean of 12.5."]}, "run_times": {"this_property": ["r²SCAN single point with band energies, 5 runs (7 atoms, 360 k-points): from 11 s (bands at 165 k-points) to 24 s (bands at 1,326 k-points) on 16 vCPUs, summing to 77 s.", "BoltzTraP2, band interpolation and Boltzmann transport, 3 runs (7 atoms, 6 bands): from 11 s (165 irreducible k-points) to 15 s (1,326 irreducible k-points) on 4 vCPUs (AMD EPYC), summing to 38 s.", "Together these used 23 vCPU-minutes."]}}